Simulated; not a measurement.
{"formula": "La3CoIn", "space_group": "R-3c", "property": "optical response and colour of a metal", "method": {"name": "r²SCAN", "program": "dft", "known_error": "In our tests on 21 metals, its reflectance near 633 nm missed the measured one by 4 percentage points in the median, but by 19 to 28 in copper, TiN and AuAl₂, and in an earlier test by 38 in VN."}, "notes": ["The spectrum is that of independent particles, without local fields or spin–orbit coupling. The free electrons' damping isn't calculated, but taken as 0.1 eV. The transitions between bands are smeared by 0.1 eV, and their lifetimes, which would smooth peaks and dips, are left out.", "A reflectance is a flat surface's at normal incidence, and the colour is that of its mirror reflection in daylight. They and ε are means over polarisations. The film is free-standing and has that mean ε, and the sunlight is AM1.5G. The sphere is far smaller than the wavelength, and a value for a range is a mean over photon energy. The dip is the lowest clear local minimum from 390 to 750 nm, and its place is only rough.", "r²SCAN misplaces the f levels of La, so the transitions from or to them are unreliable.", "The lowest plasmon is taken as the first energy at which ε₁ rises through zero with an ε₂ under 2, or under 5 if that zero is sharp. The strongest peak of energy loss can lie far higher. Over 8 eV ε₁ often grazes zero, so the plasmon can be many eV wide, and another zero could have counted. Its energy hasn't been tested against measurement.", "The remaining notes are on the crystal's structure and ground state.", "r²SCAN puts the magnetic metals Cr, Fe and Co too low in energy beside many of their compounds, so one that has been made can seem unstable, most of all where that element is among its competing phases."], "caution": "The crystal's structure or ground state is in some doubt; see the notes after the results.", "values": {"unscreened_plasma_energy_of_free_electrons_eV": 3.71, "polarisation_of_plasmon_and_onset": "none, as they are those of the mean ε", "lowest_plasmon_eV": 10.41, "interband_onset_eV": null, "reflectance_percent": {"450 nm": 50, "550 nm": 53, "633 nm": 51, "650 nm": 52}, "permittivity_at_633_nm": {"ε1": 0.12, "ε2": 17}, "dip_in_reflectance": {"wavelength_nm": 400, "reflectance_percent": 45}, "interband_ε2": {"0.5 eV": 59, "0.75 eV": 58, "1 eV": 29, "1.25 eV": 23, "1.5 eV": 21, "2 eV": 17, "3 eV": 12, "5 eV": 7.5}, "colour_CIELAB": {"L*": 78, "a*": -3, "b*": 2, "C*": 4}, "sunlight_absorbed_by_an_opaque_piece_percent": 42, "daylight_through_a_10_nm_film_percent": 25, "width_of_hyperbolic_range_eV": 0.0, "absorption_of_a_small_sphere_in_water_um2_per_um3": {"400 to 700 nm": 17, "700 to 1350 nm": 6.2}, "mean_interband_ε2_from_800_to_2500_nm": 36}, "structure": {"cell": {"a": 7.494, "c": 18.347}, "sites": [["La", "18e", 0.4777, 0, 0.25], ["Co", "6b", 0, 0, 0], ["In", "6a", 0, 0, 0.25]], "relaxed_in": "r²SCAN", "starting_structure": "a calculated one from the Open Quantum Materials Database"}, "ground_state": {"method": "r²SCAN", "program": "dft", "energy_above_hull_meV_per_atom": 38, "magnetic_order": "none"}, "notes_on_the_results": {"notes": ["The free electrons' plasma energy is 3.71 eV (3.7 across c and 3.8 along c). The mean ε₁ first rises through zero at 1.95 eV, but with an ε₂ of 17 that is too damped to count as a plasmon. The lowest zero that is sharp, or has little loss, is the plasmon at 10.41 eV.", "The mean ε₂ of the transitions between bands is already over 1 at 0.3 eV, the lowest energy that is looked at, so no onset is given. A clear window, in which it stays under 1 just above the plasmon, is looked for only where the plasmon lies under 5 eV.", "At 633 nm, by axis, ε is −0.29 + 18i across c and 0.92 + 17i along c. Depending on the polarisation, it reflects 52% across c and 50% along c, a contrast of 2 points.", "The absorption of a small sphere of it in water has no strong, clear peak between 0.5 and 5 eV, but rises to 65 μm² per μm³ by 5 eV. The sphere's plasmon needs ε₁ near −3.5 and a small ε₂.", "From 2.08 eV to 2.25 eV, ε₁ is negative for one polarisation and positive for another, and that is the widest of several such stretches. But to count as hyperbolic it has to be larger in size than ε₂ in both, and no such range is 0.05 eV wide. Within that stretch it comes nearest at 2.15 eV, where ε is −0.36 + 18i across c and 0.35 + 18i along c.", "The remaining notes are on the crystal's structure and ground state.", "Another structure of this formula, one built by analogy with a form of La₃CoTl, in space group P6_3/mmc, lies 37 meV per atom below the crystal."]}, "run_times": {"this_property": ["r²SCAN single point with independent-particle optics (10 atoms, 6×6×6 k-mesh, 227 bands, k·p interpolation between the k-points): 2.9 min on 4 vCPUs (AMD EPYC)."]}}